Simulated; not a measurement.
{"formula": "La2CoB10", "space_group": "Pbam", "property": "electric field gradients and quadrupole couplings", "method": {"name": "r²SCAN", "program": "dft", "known_error": "In our tests on 74 crystals, 83 quadrupole couplings of various elements lay typically 10% from the measured ones, and within 25% four times in five, though small ones can be far off."}, "notes": ["The gradients are for atoms at rest. Vzz is the tensor's principal value of largest size. A coupling is the size of eQVzz/h, for the isotope's tabulated quadrupole moment Q (Stone, IAEA, INDC(NDS)-0833, 2021). A site's number counts its element's sites in the structure's order."], "caution": "Some of these results are doubtful; see the notes after them.", "structure": {"cell": {"a": 5.671, "b": 11.288, "c": 4.225}, "sites": [["La", "4g", 0.2002, 0.3659, 0], ["Co", "2b", 0, 0, 0.5], ["B", "4h", 0.035, 0.1867, 0.5], ["B", "4h", 0.1288, 0.541, 0.5], ["B", "4h", 0.157, 0.6969, 0.5], ["B", "8i", 0.1996, 0.1121, 0.2029]], "relaxed_in": "r²SCAN", "starting_structure": "a calculated one from the Alexandria database"}, "values": {"sites": {"La": {"Vzz_1e21_V_per_m2": 5.74, "asymmetry": 0.32, "isotope": "139La", "quadrupole_coupling_size_MHz": 28.6, "highest_NQR_line_MHz": 6.06}, "Co": {"Vzz_1e21_V_per_m2": 6.11, "asymmetry": 0.29, "isotope": "59Co", "quadrupole_coupling_size_MHz": 62.0, "highest_NQR_line_MHz": 13.2}, "B1": {"Vzz_1e21_V_per_m2": -0.85, "asymmetry": 0.22, "Vzz_axis": "towards a neighbouring B", "isotope": "11B", "quadrupole_coupling_size_MHz": 0.833, "highest_NQR_line_MHz": 0.42}, "B2": {"Vzz_1e21_V_per_m2": -0.81, "asymmetry": 0.06, "Vzz_axis": "towards a neighbouring B", "isotope": "11B", "quadrupole_coupling_size_MHz": 0.799, "highest_NQR_line_MHz": 0.4}, "B3": {"Vzz_1e21_V_per_m2": -0.88, "asymmetry": 0.15, "Vzz_axis": "towards a neighbouring B", "isotope": "11B", "quadrupole_coupling_size_MHz": 0.859, "highest_NQR_line_MHz": 0.431}, "B4": {"Vzz_1e21_V_per_m2": -0.85, "asymmetry": 0.05, "Vzz_axis": "towards a neighbouring B", "isotope": "11B", "quadrupole_coupling_size_MHz": 0.837, "highest_NQR_line_MHz": 0.419}}}, "ground_state": {"method": "r²SCAN", "program": "dft", "energy_above_hull_meV_per_atom": 0, "magnetic_order": "none"}, "notes_on_the_results": {"notes": ["By Löwdin's projections, B1's p orbital along the axis of Vzz holds 0.90 electrons, and the two across it 0.82 each on average; B3's p orbital along the axis of Vzz holds 0.90 electrons, and the two across it 0.78 each on average; B4's p orbital along the axis of Vzz holds 0.90 electrons, and the two across it 0.81 each on average. These counts move charge from anions to cations, so they compare only between sites with like neighbours, and to about 0.03 electron. In our tests an imbalance of under 0.2 electron followed the gradient poorly.", "At La and Co, a coarser mesh of k-points may change the gradient by up to a quarter, or by 0.04 × 10²¹ V/m² where it is small."]}, "run_times": {"this_property": ["r²SCAN single point with electric field gradients, 2 runs (26 atoms): 9 s (192 k-points) and 17 s (378 k-points) on 16 vCPUs (AMD EPYC).", "r²SCAN single point (26 atoms, 324 k-points): 19 s on 16 vCPUs (AMD EPYC).", "Together these used 12 vCPU-minutes."]}}